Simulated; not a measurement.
{"series": "Ge on the Si site of amorphous SiO₂ in a stack of amorphous SiO₂ on amorphous InGaZnO₄, by its depth at interface 2, amorphous InGaZnO₄ over amorphous SiO₂", "what_changes": "its depth, and with it the local bonds and strain, and the potential of any built-in field, which in a glass is an accident of this small cell", "about": "These values are gathered from the members' own records, and the series may have further members that aren't given here. A pair of members is compared in the methods that have both. The methods disagree on it if two put it in opposite orders, each by more than any stated margin, and it's otherwise too close to tell if one is within that margin. Signs are counted likewise. A percentage is null where the mean size is within the margin. Agreement between methods doesn't show that they're right.", "quantities": [{"quantity": "the formation energy of charge 0, in eV, with atoms exchanged with their elements", "methods_and_checks": ["Plane-wave PAW DFT, with waves that fade out about a cutoff of 510 eV and end at 561, the one k-point (¼, ¼, ¼) and 0.01 eV of Gaussian smearing. The meta-GGA r²SCAN and the screened hybrid HSE06 each relaxed all the atoms, at a fixed lattice. Each cell is a periodic stack of 200 to 350 atoms or so, and a charge's images are corrected for in a model of layered dielectrics. Each charge has the lowest form that a search found near that site with the charge kept at the defect. Where a level lies outside the stack's gap, one of its charges is only metastable, and may lie several eV over a form that gives its carrier to the bands. A layer's band edges are calculated apart, in the same functional on a k-mesh, and lined up by the potential at its inner atoms. They are the bulk material's, and lack a thin layer's confinement, though a monolayer's are those of the lone sheet. A crystal's have r²SCAN's shift from spin–orbit coupling, which nothing else has, and a glass's lie in the tails of its bands. Against 10 measured levels of dangling bonds at Si and SiC under SiO₂, HSE06 was 0.58 eV off on average (28% of the gap). That failed our check, as it did no better between like cases than predicting no change. On Si its +1/0 levels were on average 0.31 eV too low (28%), and its 0/−1 levels 0.13 eV too high (12%). On SiC those of a C adatom over a second-layer C, which may not be the measured centre, were 2.01 eV too high (62%). Against 46 measured levels of main-group defects in bulk crystals, placed in the middle of such stacks' channels, HSE06 gave a value for 43, and was 0.13 eV off on average (7% of the gap). That missed our marks, but beat predicting no change between like cases. Against 24 measured levels of transition metals placed likewise, HSE06 was 0.18 eV off on average (13% of the gap). That passed our check. Against 9 measured levels in insulators, which are less surely assigned, HSE06 gave a value for 7, and was 0.54 eV off on average (8% of the insulator's calculated gap), mostly too low. That missed our marks, but beat predicting no change between like cases. Against 36 measured valence offsets at insulators, HSE06 was 0.73 eV off on average (36% of their size), mostly too low. That missed our marks, but beat predicting no change between like cases. HSE06's isotropic hyperfine couplings were a median of 22% from 9 measured ones. That missed our marks, but beat predicting no change between like cases."], "members": [{"member": "5.7 Å into the amorphous SiO₂ from interface 2, amorphous InGaZnO₄ over amorphous SiO₂ (at Si142, which was bonded to four O)", "HSE06": 3.86, "HISS": 4.06, "r²SCAN": 3.93}, {"member": "2.4 Å into the amorphous SiO₂ from interface 2, amorphous InGaZnO₄ over amorphous SiO₂ (at Si160, which was bonded to four O)", "HSE06": 3.67, "HISS": 3.86, "r²SCAN": 3.75}, {"member": "0.9 Å into the amorphous SiO₂ from interface 2, amorphous InGaZnO₄ over amorphous SiO₂ (at Si152, which was bonded to four O)", "HSE06": 3.44, "HISS": 3.63, "r²SCAN": 3.53}, {"member": "0.2 Å into the amorphous SiO₂ from interface 2, amorphous InGaZnO₄ over amorphous SiO₂ (at Si155, which was bonded to four O)", "HSE06": 3.54, "HISS": 3.7, "r²SCAN": 3.6}], "agreement": {"margin": 0.05, "all methods": {"on_each_member's_sign": {"agree": 4, "disagree": 0}, "on_each_pair's_order": {"agree": 6, "disagree": 0}}, "HISS against HSE06": {"on_each_member's_sign": {"agree": 4, "disagree": 0}, "on_each_pair's_order": {"agree": 6, "disagree": 0}, "mean_difference": 0.185, "mean_absolute_difference_as_percent_of_the_mean_size": 5.1, "mean_absolute_difference_in_changes_between_members_as_percent_of_their_mean_size": 8.6}, "r²SCAN against HSE06": {"on_each_member's_sign": {"agree": 4, "disagree": 0}, "on_each_pair's_order": {"agree": 6, "disagree": 0}, "mean_difference": 0.075, "mean_absolute_difference_as_percent_of_the_mean_size": 2.1, "mean_absolute_difference_in_changes_between_members_as_percent_of_their_mean_size": 7.2}}}]}